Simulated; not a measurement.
{"formula": "Na2LaNpS4", "space_group": "P2/m", "property": "magnetic ordering temperature, exchange couplings and magnons", "method": {"name": "r²SCAN fit to collinear orders' energies, with a classical Monte Carlo", "program": "The DFT code and UppASD 6.0.2", "known_error": "Our tests had too few crystals with such spins to give its error."}, "notes": ["These values belong to the calculated collinear order, which may well not be the real one, and another order would have others.", "The couplings are from the energies of collinear orders, with the relaxed crystal held. 20 runs were made, in cells of up to 32 atoms. The k-meshes have 24 to 60 points.", "The Curie–Weiss temperature is much rougher than an ordering temperature, and can have the wrong sign where couplings compete.", "With the same couplings, quantum spins S would have mean-field and Curie–Weiss temperatures (S + 1)/S times as large as these classical ones.", "The remaining notes are on the crystal's structure and ground state.", "A partly filled 5f shell has several states in r²SCAN, and a calculation can end in one that is up to 0.1 eV per atom above the lowest, with another gap and another ranking of the magnetic orders.", "The ground state's moments on neptunium are the spins alone, without the orbital moments that spin–orbit coupling brings. The real moments on neptunium, and their order, may be quite different, or they may vanish.", "r²SCAN puts the filled 5f levels of neptunium too high and the empty ones too low, so the real gap may be much wider than r²SCAN's.", "With spin–orbit coupling a gap in r²SCAN is usually too narrow, so it needn't be nearer the real one than the gap without.", "r²SCAN can choose the wrong magnetic order, or give one to a crystal that really has none."], "caution": "Some of these results are doubtful; see the notes after them.", "structure": {"cell": {"a": 7.048, "b": 4.162, "c": 7.215, "beta": 109.92}, "sites": [["Na", "1a", 0, 0, 0], ["Na", "1f", 0, 0.5, 0.5], ["La", "1e", 0.5, 0.5, 0], ["Np", "1g", 0.5, 0, 0.5], ["S", "2m", 0.2636, 0, 0.7488], ["S", "2n", 0.2661, 0.5, 0.2606]], "relaxed_in": "r²SCAN", "starting_structure": "a calculated one from the Alexandria database"}, "values": {"neel_temperature_K": null}, "ground_state": {"method": "r²SCAN", "program": "dft", "energy_above_hull_meV_per_atom": 1, "magnetic_order": "antiferromagnetic", "kind_of_order_is_decided_in_this_method": false}, "notes_on_the_results": {"notes": ["The fit is too poor for any of the figures below to be given as a value. Such a misfit comes from couplings of more than two spins, from orbitals that are filled differently in different orders, or from longer couplings than could be fitted.", "They are fitted to E = −Σ J e·e over pairs of unit vectors, so a positive J favours parallel spins. There are 7 couplings, out to 8.3 Å, which take in those of longer bonds. Of the couplings, 4 are too small to tell from none, and taken as none. The fit misses the energies by 1.5 meV per spin, where those energies span 14 meV per spin. The spins are Np 4.0 μB, by the orders' net moments. Spin–orbit coupling is left out, and the functional describes the f moments of Np badly, so what follows may be far from the truth.", "The chief couplings in meV, each with the first atom's number of such neighbours and how their spins lie: Np–Np +2.84 (2 at 7.21 Å, opposed), −1.91 (4 at 8.33 Å, opposed), +1.55 (2 at 8.33 Å, parallel).", "All of one atom's couplings add up to: Np +5.06 meV. In such a sum each counts as positive where it favours this order. In the model, parallel spins lie 1.9 meV per spin above this order, with the structure held.", "Cooled in UppASD, the model ends in a spiral or canted state, 5.7 meV per spin below this order. That gain is 69.2% of the cooled state's energy. In that state the Np–Np pairs at 7.21 Å that are opposed in this order have a mean cosine of +1.00.", "In a classical Monte Carlo (UppASD) the cooled state orders at 39 K, against 64 K in mean field. That state isn't the collinear order that was calculated. In one direction its order has next to no stiffness, since its layers or chains are hardly coupled or since couplings cancel, and a lone layer or chain of such spins never quite orders. So the Monte Carlo's figure is only an estimate: the temperature at which the order spreads across the finite sample that was simulated, or across one of its layers. Whether and where the real crystal orders would depend on its anisotropy and on quantum fluctuations, which are left out. The Curie–Weiss temperature is +4.5 K for these classical spins.", "The remaining notes are on the crystal's structure and ground state.", "The magnetic order is undecided, since the lowest states are too close to rank with confidence.", "The gap depends on the order: in r²SCAN and on the same k-points, another state, with a net moment of 4.0 μB per formula unit, has a gap that is 0.12 eV narrower."]}, "run_times": {"this_property": ["r²SCAN single point, 20 runs (spin-polarised): from 25 s to 4.0 min (both of those: 16 atoms, 48 k-points) on 16 vCPUs, summing to 26 min.", "UppASD, classical Heisenberg Monte Carlo temperature scan with the model's ground state (2 spins and 8 couplings per cell, supercells of some thousands of spins): 89 s on 16 vCPUs (AMD EPYC).", "Together these used 7.4 vCPU-hours."]}}